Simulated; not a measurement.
{"material": "amorphous SiO₂/largely crystalline HfO₂ with an oxide layer of 75% Lu and 25% Dy", "family": "dipole layers between amorphous silica and largely crystalline hafnia", "design": {"dopant": "Dy", "codopant": "Lu", "share": 75}, "added_cations_1e14_per_cm2": {"Dy": 1.81, "Lu": 5.44}, "method": "Learned potentials made this structure. NEP89 quenched the two films, and PET-MAD relaxed them, and then, with every mass set to 25 u, melted the middle of the stack at 5000 K, held it at 3200 K for 4.5 ps, cooled it to 1400 K in 9 ps and then to 100 K, and relaxed it. r²SCAN in our DFT code at 500 eV (PAW, Γ point, dipole correction) then relaxed it for up to 12 steps, towards 0.12 eV/Å. Atoms tagged 0 stayed where the potentials put them, and those tagged 2 moved as one body. The undoped stacks' and crystalline oxides' values were calculated beforehand in our DFT code, with the same PAW files. A threshold shift is the vacuum step of a blank, which is the same stack with a layer of HfO₂, less this stack's. The learned potential is poor for open 4f shells, so it melted Y in place of Dy, and only the DFT relaxation tells the two apart. There Dy is trivalent, with its 4f electrons held in the core, so their levels are left out of the gap.", "check_against_measurements": "This method missed its check: for six elements, differences between mean shifts were 0.32 V off, where 0.25 was allowed and predicting no change gives 0.44. That supports a large change's direction, and not its size. The other quantities are unchecked. Measured with Dy alone, in other stacks: about −0.25 V from a 1 nm cap, of which an unknown share reached the interface (Van Elshocht et al., Journal of Vacuum Science and Technology B 27, 209, 2009). No measured shift was compared for Lu.", "limits": "There is no silicon channel, gate metal or fixed charge, and the layer was put at the interface by hand. The potentials have no explicit long-range electrostatics. PET-MAD's energies favour large dipoles more than r²SCAN's do, so it probably exaggerates differences between layers. The slab's free faces can set its gap. The melt's height is fixed by an assumed volume for each oxide, which the added thickness mostly repeats.", "note": "This is one small glass. Its step scatters from glass to glass by 0.6 to 1.2 V, depending on the layer, so only the mean of many is a prediction. A state's shares are as our DFT code divides it among the atoms, and another division would give other shares.", "caution": "Some of these results are doubtful; see the notes after them.", "zero_of_the_shifts": "The blank only adds HfO₂ to HfO₂, which should shift nothing, yet its vacuum step lies 0.26 ± 0.05 V from that of the stack with no layer, for an unknown cause. So the zero of these shifts is unsure by about that much, and those from the blank were mostly more negative than the measured ones.", "threshold_shift_of_all_cells_V": {"mean": -0.384, "standard_error": 0.072, "cells": 127, "mean_from_the_stack_with_no_layer": -0.117}, "r2SCAN": {"vacuum_step_hafnia_less_silica_eV": -0.637, "slab_gap_eV": 4.248, "highest_filled_state_shares": {"Si": 0.0, "O": 0.95, "Hf": 0.04, "Lu": 0.0, "Dy": 0.0}, "lowest_empty_state_shares": {"Si": 0.0, "O": 0.38, "Hf": 0.61, "Lu": 0.0, "Dy": 0.0}, "threshold_shift_V": -0.767, "largest_force_left_eV_per_angstrom": 0.098, "dopants": {"Dy": {"effective_coordination_number": 5.05, "oxygen_bond_angstrom": 2.272, "share_of_its_oxygens_on_Si": 0.1, "share_of_its_oxygens_on_Hf": 0.8}, "Lu": {"effective_coordination_number": 5.07, "oxygen_bond_angstrom": 2.188, "share_of_its_oxygens_on_Si": 0.3, "share_of_its_oxygens_on_Hf": 0.6}}, "Si_O_Si_bridges": 44, "oxygens_on_one_Si": 8, "O_O_bonds": 0}, "structure_from_the_learned_potentials": {"cell_angstrom": [10.5, 10.5, 29.0], "elements": "Si O Si O O Si Si O Si O O O O Si O Si O O O O Si O Si O O Si Si Si O O O O Si O O Si O O O Si O O O Si O Si O O O O O O O Si Si O O O O O O O Si Si Si O Si O O Si O O O Hf O O O Hf Hf O Hf O O O O O O O O O O Hf O O O Hf O O O Hf O O O O O Hf O O O Hf O Hf O Hf Hf O Hf O O O O O Hf Hf O Hf Hf O O O Hf O Hf Hf O O Hf O O O Hf O Hf Hf O Lu O Lu Lu O O Dy O O O Lu O O O Lu Dy Lu O O", "tags": "00001100011011111111101000011110101011010100110101001100111000000000110012211121221212212221111111212211222122122122121112221111221221122122211111111111111111111111", "positions_angstrom": [[4.75, 7.036, 8.586], [2.42, 5.132, 5.84], [0.911, 1.338, 6.105], [9.968, 1.146, 5.336], [8.025, 0.696, 12.257], [7.419, 5.736, 9.233], [4.015, 5.354, 6.218], [6.361, 6.863, 8.796], [9.177, 10.267, 5.769], [10.121, 8.24, 9.603], [5.445, 0.45, 11.767], [8.077, 5.046, 7.938], [0.786, 2.63, 11.793], [4.112, 0.608, 10.854], [6.754, 4.563, 10.138], [9.352, 7.573, 10.884], [2.436, 4.282, 10.419], [7.215, 6.146, 15.063], [4.494, 0.734, 9.286], [2.119, 8.547, 9.607], [1.378, 4.645, 9.28], [4.184, 5.686, 7.826], [3.116, 8.217, 10.845], [8.884, 2.545, 8.05], [4.571, 6.675, 5.429], [6.017, 2.934, 6.192], [1.333, 4.062, 6.433], [6.782, 1.274, 11.43], [10.354, 6.955, 11.962], [7.29, 5.151, 12.695], [3.44, 9.731, 11.316], [9.097, 10.41, 7.409], [10.067, 2.768, 10.669], [2.568, 8.235, 5.449], [3.162, 1.831, 11.213], [8.727, 3.839, 7.077], [8.427, 8.694, 11.648], [6.381, 2.762, 11.925], [7.56, 3.459, 5.988], [6.232, 5.795, 13.778], [10.188, 4.301, 6.44], [2.263, 9.187, 14.722], [1.618, 2.688, 5.599], [0.97, 7.788, 8.801], [1.228, 6.205, 8.97], [8.645, 9.797, 12.839], [4.386, 8.223, 7.525], [8.144, 9.44, 14.31], [6.209, 0.022, 7.444], [9.885, 1.303, 9.931], [0.701, 8.116, 7.267], [10.209, 9.089, 5.248], [10.458, 3.999, 9.708], [2.406, 3.194, 11.614], [6.171, 10.5, 5.814], [0.667, 1.459, 7.704], [8.468, 6.404, 10.229], [2.95, 3.876, 12.892], [4.234, 7.312, 10.1], [5.818, 1.536, 5.353], [7.659, 10.104, 5.239], [1.819, 3.884, 7.955], [4.148, 8.184, 5.903], [5.887, 1.155, 8.554], [1.2, 8.951, 5.963], [4.926, 4.071, 5.8], [9.696, 1.158, 8.295], [5.078, 9.391, 5.313], [10.279, 10.105, 12.983], [7.311, 4.014, 11.548], [1.77, 10.483, 5.974], [5.759, 2.565, 7.763], [10.245, 0.762, 15.845], [4.292, 2.42, 23.337], [0.292, 9.424, 21.749], [6.799, 2.188, 15.521], [2.862, 9.717, 18.581], [4.45, 9.48, 19.572], [6.958, 7.67, 22.234], [4.476, 1.292, 19.543], [4.294, 5.919, 23.336], [3.149, 0.671, 23.759], [0.832, 9.049, 17.252], [5.591, 7.669, 23.707], [2.041, 1.94, 14.863], [0.294, 5.922, 21.748], [5.542, 9.423, 21.75], [9.599, 3.085, 14.736], [0.339, 4.17, 23.703], [8.068, 2.42, 21.945], [8.07, 5.921, 21.944], [8.774, 2.179, 16.475], [6.893, 7.712, 19.998], [8.228, 4.178, 16.593], [5.98, 2.681, 17.857], [5.782, 5.92, 19.561], [1.295, 0.686, 20.119], [9.526, 9.601, 19.139], [8.398, 4.171, 23.756], [2.569, 5.897, 19.539], [5.539, 2.422, 21.75], [3.15, 7.671, 23.758], [10.312, 7.563, 15.073], [1.209, 5.33, 15.177], [0.289, 2.419, 21.746], [9.543, 2.419, 23.333], [3.147, 4.171, 23.761], [4.103, 3.895, 16.602], [5.589, 4.17, 23.706], [9.546, 9.42, 23.337], [7.074, 0.53, 20.072], [9.543, 5.919, 23.334], [0.342, 0.672, 23.706], [6.191, 4.162, 16.272], [1.707, 4.171, 22.233], [2.82, 9.422, 21.946], [3.736, 2.708, 18.132], [5.542, 5.92, 21.749], [6.836, 4.213, 20.127], [1.6, 7.632, 20.146], [4.172, 4.537, 19.345], [8.4, 0.672, 23.761], [4.294, 9.421, 23.335], [6.957, 0.671, 22.235], [5.338, 9.572, 15.122], [0.946, 9.326, 19.331], [5.889, 0.588, 16.343], [7.952, 8.153, 17.282], [2.817, 2.422, 21.948], [2.821, 5.92, 21.947], [6.242, 2.284, 19.755], [5.59, 0.672, 23.708], [1.706, 0.67, 22.232], [4.047, 8.421, 14.033], [4.227, 7.339, 19.557], [8.069, 9.421, 21.953], [1.708, 7.671, 22.232], [6.009, 5.801, 17.579], [8.4, 7.668, 23.76], [0.341, 7.672, 23.705], [6.956, 4.171, 22.232], [1.55, 4.142, 20.069], [7.666, 9.31, 18.916], [0.557, 2.449, 19.51], [6.974, 1.219, 9.787], [2.807, 3.97, 14.916], [8.787, 3.321, 11.469], [0.276, 1.622, 13.881], [2.001, 0.389, 16.408], [9.487, 2.409, 18.373], [1.82, 2.188, 17.93], [9.5, 5.265, 15.081], [1.854, 6.035, 17.828], [2.731, 7.678, 12.338], [7.791, 0.347, 17.143], [1.745, 7.241, 16.182], [3.889, 7.236, 15.556], [5.471, 7.13, 13.317], [4.036, 1.14, 16.775], [9.361, 9.258, 16.117], [6.084, 7.632, 16.354], [0.787, 8.242, 13.298], [5.654, 9.49, 17.997], [5.301, 4.644, 14.456]]}, "structure_after_r2SCAN": {"cell_angstrom": [10.5, 10.5, 29.0], "elements": "Si O Si O O Si Si O Si O O O O Si O Si O O O O Si O Si O O Si Si Si O O O O Si O O Si O O O Si O O O Si O Si O O O O O O O Si Si O O O O O O O Si Si Si O Si O O Si O O O Hf O O O Hf Hf O Hf O O O O O O O O O O Hf O O O Hf O O O Hf O O O O O Hf O O O Hf O Hf O Hf Hf O Hf O O O O O Hf Hf O Hf Hf O O O Hf O Hf Hf O O Hf O O O Hf O Hf Hf O Lu O Lu Lu O O Dy O O O Lu O O O Lu Dy Lu O O", "tags": "00001100011011111111101000011110101011010100110101001100111000000000110012211121221212212221111111212211222122122122121112221111221221122122211111111111111111111111", "positions_angstrom": [[4.75, 7.036, 8.586], [2.42, 5.132, 5.84], [0.911, 1.338, 6.105], [9.968, 1.146, 5.336], [8.071, 0.614, 12.238], [7.398, 5.708, 9.236], [4.015, 5.354, 6.218], [6.361, 6.863, 8.796], [9.177, 10.267, 5.769], [10.074, 8.185, 9.534], [5.5, 0.332, 11.735], [8.077, 5.046, 7.938], [0.822, 2.591, 11.773], [4.142, 0.6, 10.88], [6.728, 4.509, 10.108], [9.361, 7.515, 10.84], [2.484, 4.234, 10.399], [7.247, 5.863, 15.09], [4.494, 0.772, 9.306], [2.083, 8.575, 9.621], [1.41, 4.646, 9.289], [4.184, 5.686, 7.826], [3.103, 8.23, 10.837], [8.884, 2.545, 8.05], [4.571, 6.675, 5.429], [6.017, 2.934, 6.192], [1.333, 4.062, 6.433], [6.825, 1.176, 11.401], [10.436, 6.922, 11.853], [7.306, 5.012, 12.675], [3.4, 9.749, 11.287], [9.097, 10.41, 7.409], [10.104, 2.749, 10.653], [2.568, 8.235, 5.449], [3.258, 1.845, 11.332], [8.727, 3.839, 7.077], [8.429, 8.611, 11.615], [6.397, 2.66, 11.879], [7.56, 3.459, 5.988], [6.261, 5.558, 13.804], [10.188, 4.301, 6.44], [2.316, 9.013, 14.713], [1.618, 2.688, 5.599], [0.97, 7.788, 8.801], [1.288, 6.21, 8.979], [8.698, 9.704, 12.796], [4.386, 8.223, 7.525], [8.264, 9.322, 14.278], [6.209, 0.022, 7.444], [9.914, 1.285, 9.921], [0.701, 8.116, 7.267], [10.209, 9.089, 5.248], [10.491, 4.002, 9.72], [2.429, 3.192, 11.634], [6.171, 10.5, 5.814], [0.667, 1.459, 7.704], [8.455, 6.331, 10.248], [2.878, 3.946, 12.914], [4.215, 7.329, 10.081], [5.818, 1.536, 5.353], [7.659, 10.104, 5.239], [1.819, 3.884, 7.955], [4.148, 8.184, 5.903], [5.887, 1.155, 8.554], [1.2, 8.951, 5.963], [4.926, 4.071, 5.8], [9.696, 1.158, 8.295], [5.078, 9.391, 5.313], [10.34, 9.987, 12.878], [7.313, 3.921, 11.495], [1.77, 10.483, 5.974], [5.759, 2.565, 7.763], [10.318, 0.526, 15.793], [4.348, 2.027, 23.318], [0.347, 9.03, 21.73], [6.858, 1.893, 15.5], [2.953, 9.319, 18.615], [4.543, 9.079, 19.587], [7.014, 7.277, 22.216], [4.571, 0.931, 19.515], [4.35, 5.526, 23.317], [3.204, 0.278, 23.74], [0.905, 8.792, 17.22], [5.647, 7.275, 23.688], [2.108, 1.755, 14.833], [0.35, 5.529, 21.73], [5.598, 9.029, 21.732], [9.618, 2.87, 14.718], [0.395, 3.777, 23.685], [8.124, 2.027, 21.927], [8.126, 5.527, 21.925], [8.83, 1.896, 16.464], [6.969, 7.316, 19.981], [8.276, 3.881, 16.636], [6.056, 2.31, 17.832], [5.842, 5.525, 19.552], [1.35, 0.316, 20.104], [9.605, 9.258, 19.067], [8.454, 3.777, 23.738], [2.624, 5.533, 19.533], [5.595, 2.028, 21.731], [3.206, 7.278, 23.739], [10.36, 7.329, 15.047], [1.211, 5.052, 15.263], [0.344, 2.026, 21.727], [9.599, 2.026, 23.314], [3.203, 3.778, 23.743], [4.188, 3.544, 16.606], [5.645, 3.776, 23.687], [9.602, 9.026, 23.318], [7.142, 0.128, 20.056], [9.599, 5.526, 23.315], [0.398, 0.278, 23.687], [6.238, 3.838, 16.259], [1.763, 3.777, 22.214], [2.876, 9.028, 21.928], [3.81, 2.353, 18.14], [5.598, 5.526, 21.73], [6.897, 3.828, 20.108], [1.642, 7.255, 20.13], [4.227, 4.174, 19.324], [8.456, 0.279, 23.742], [4.35, 9.027, 23.317], [7.013, 0.277, 22.216], [5.42, 9.272, 15.136], [1.027, 8.965, 19.314], [5.968, 0.294, 16.352], [8.009, 7.841, 17.239], [2.873, 2.028, 21.929], [2.877, 5.526, 21.928], [6.34, 1.896, 19.729], [5.646, 0.279, 23.689], [1.762, 0.276, 22.213], [4.09, 8.197, 14.066], [4.301, 6.96, 19.573], [8.125, 9.028, 21.934], [1.764, 7.277, 22.214], [6.05, 5.465, 17.571], [8.456, 7.274, 23.742], [0.397, 7.278, 23.686], [7.012, 3.777, 22.214], [1.612, 3.767, 20.047], [7.748, 8.916, 18.931], [0.616, 2.085, 19.501], [7.01, 1.16, 9.757], [2.861, 3.769, 14.952], [8.796, 3.259, 11.419], [0.338, 1.456, 13.849], [2.047, 0.14, 16.354], [9.55, 2.074, 18.362], [1.891, 1.84, 17.934], [9.52, 5.014, 15.155], [1.96, 5.735, 17.812], [2.773, 7.636, 12.316], [7.867, 0.057, 17.133], [1.772, 6.968, 16.192], [3.876, 6.98, 15.559], [5.489, 6.893, 13.371], [4.092, 0.798, 16.756], [9.413, 9.018, 16.13], [6.095, 7.322, 16.404], [0.81, 8.116, 13.302], [5.741, 9.13, 17.995], [5.343, 4.379, 14.452]]}, "notes_on_the_results": {"known_limit": "Where our DFT code holds a lanthanide's 4f shell in the core, it uses pslibrary's PAW files with an added f projector. That projector was set by agreement with VASP, so a repeat in VASP isn't wholly independent. "}, "run_times": ["melt and quench of 2 cells with the learned potential PET-MAD, 64 runs (164 atoms): 2,667 to 5,602 s each on 4 vCPUs (AMD EPYC, Intel Xeon).", "r²SCAN relaxation in our DFT code, 127 runs (164 atoms): 112 to 2,844 s each on 16 vCPUs (AMD EPYC, Intel Xeon).", "HSE06 single point in our DFT code, 4 runs (164 atoms): 563 to 2,771 s each on 16 vCPUs (AMD EPYC, Intel Xeon)."]}